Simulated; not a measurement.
{"conductor": "Al3Zr (D023)", "space_group": "I4/mmm (139)", "shape": "a free-standing wire along [100]", "atoms_in_the_bare_cut's_repeat": "Al9Zr3", "nominal_diameter_nm_at_r²SCAN's_lattice": 0.81, "series": ["The wires of Al3Zr (D023) along [100]", "Conductors' bare wires of about 0.8 nm in diameter"], "about": "The ballistic conductance counts the channels that are open along the current, with the atoms at rest. It's the most that this perfect periodic structure could pass, with ideal contacts, and isn't a resistivity: a real line conducts far less once it's longer than a mean free path, and roughness can scatter its surface's states most.", "method": "Plane-wave PAW DFT in VASP, in r²SCAN, PBEsol, RPBE and PBEsol+SOC, at 450 eV, with the datasets Al and Zr_sv, about 11 Å of vacuum and no dipole correction. The structure is r²SCAN's, and in PBEsol and RPBE it's scaled evenly to that method's own bulk volume, without being relaxed again. PBEsol+SOC adds spin–orbit coupling to PBEsol's converged potential, without further self-consistency. The self-consistent run, which gives the work function, has a Gaussian smearing of 0.06 eV, and k-points that span 60 Å or more. In its fixed potential we took the bands and their slopes at 64 k-points in r²SCAN, on a mesh that is 4 times as fine near the Fermi level. Our own script then continued each level linearly across its cell of that mesh, found the chemical potential at 300 K, and averaged the number of open channels over the electrons' energies. The bulk's values are calculated likewise, along the same direction. The nominal diameter and cross-section are those of a cylinder that holds the conductor's atoms at the bulk's mean volume for an atom. The excess energy is at 0 K, over as much of the bulk crystal as its atoms make. 1 fΩ m² is 10⁻¹⁵ Ω m², and one quantum is 77.5 µS.", "structure_found_by": "Of the round cuts of about this diameter through the crystal, we took the one that breaks the fewest bonds for its girth and keeps near the formula, by a count of bonds and not by DFT. It keeps r²SCAN's bulk lattice along its axis, in the shortest repeat. PBEsol relaxed all its atoms, both as cut and from a shaken start with no symmetry. The shaken one ended no lower, to within 5 meV, so r²SCAN then relaxed the other. Longer repeats and other packings weren't searched, so it needn't be the lowest form, and a real wire might reconstruct or break up. r²SCAN's relaxation has 0.1 eV of smearing, and k-points that span 80 Å or more. With those it also tried a start with parallel moments and one with mixed signs. The cell is 0.014 eV lower with moments, so it was relaxed again with them, and the other methods start from those. Each method's final run also started from larger moments, whose state is taken, with no further relaxation, if it's over 3 meV lower. r²SCAN was also searched again with its final run's settings, from parallel and mixed moments, and the lowest settled state is taken if it's over 3 meV lower, in that method alone and with no further relaxation. Another magnetic order may be lower still.", "tests": "Our sums gave free electrons' exact conductance within 1% in one, two and three dimensions, but they can miscount at a node or a small gap, usually upwards, unless the mesh there is very fine. Several metals' bulk conductances are within about 1% of those that a second code, our DFT code, gave by another method, and CoSi's and CuAl2's within 3%. A finer mesh moved most tested bulks' by at most about 1%. In six wires, of Cu, Ru, Mo, NiAl, CoSi and NbAs, a cutoff of 600 eV, 5 Å more vacuum or denser k-points in the self-consistent run moved r²SCAN's conductance by at most 1.3%, its excess energy by 0.2% and its work function by 0.09 eV (2%). Two other settings matter more. ", "lab_check": "The conductance hasn't been checked against measurements. The work functions missed our check, on 24 clean faces of ten elements, in films of 1.5 nm or more, against Derry, Kern and Worth's recommended values (as arXiv:1902.07811 quotes them). On average r²SCAN's were 0.28 eV (5.9%) off, PBEsol's 0.20 eV (4.2%) and RPBE's 0.41 eV (8.7%), mostly too low, where our mark was 5%. Their changes between faces were 38 to 43% off, against a mark of 35%, though about 89% had the right sign.", "doubts": ["Some of these results are doubtful; see the notes after them."], "results": {"r²SCAN": {"ballistic_conductance_along": {"[100]": {"in_quanta_of_2e2_over_h": 3.55, "per_area_of_the_cross_section_per_fOhm_m2": 0.533, "the_bulk's_per_fOhm_m2": 0.435, "over_the_bulk's": 1.22, "quanta_with_the_chemical_potential_shifted_by_eV": {"-0.2": 4.21, "-0.1": 4.0, "+0.1": 3.27, "+0.2": 3.8}, "percent_in_the_up_spin": 31, "conductivity_over_the_bulk's_if_all_states_had_one_lifetime": 0.468}}, "density_of_states_at_the_chemical_potential_per_eV_and_atom_of_the_conductor": 0.671, "the_bulk's_density_of_states": 0.238, "work_function_eV": 3.88, "excess_energy_eV_per_atom": 1.068, "excess_energy_per_nominal_surface_J_m2": 2.02, "moments_in_the_atoms'_spheres_muB": {"least": 0.0, "most": 0.2, "sum": 0.67}}, "PBEsol": {"lengths_scaled_by": 0.9977, "ballistic_conductance_along": {"[100]": {"in_quanta_of_2e2_over_h": 4.77, "per_area_of_the_cross_section_per_fOhm_m2": 0.72, "the_bulk's_per_fOhm_m2": 0.442, "over_the_bulk's": 1.63, "quanta_with_the_chemical_potential_shifted_by_eV": {"-0.2": 5.84, "-0.1": 5.23, "+0.1": 3.8, "+0.2": 1.73}, "conductivity_over_the_bulk's_if_all_states_had_one_lifetime": 0.764}}, "density_of_states_at_the_chemical_potential_per_eV_and_atom_of_the_conductor": 0.818, "the_bulk's_density_of_states": 0.256, "work_function_eV": 3.89, "excess_energy_eV_per_atom": 1.093, "excess_energy_per_nominal_surface_J_m2": 2.07, "moments_in_the_atoms'_spheres_muB": "none"}, "RPBE": {"lengths_scaled_by": 1.0113, "ballistic_conductance_along": {"[100]": {"in_quanta_of_2e2_over_h": 4.65, "per_area_of_the_cross_section_per_fOhm_m2": 0.683, "the_bulk's_per_fOhm_m2": 0.428, "over_the_bulk's": 1.6, "quanta_with_the_chemical_potential_shifted_by_eV": {"-0.2": 5.77, "-0.1": 4.95, "+0.1": 3.8, "+0.2": 1.62}, "percent_in_the_up_spin": 50, "conductivity_over_the_bulk's_if_all_states_had_one_lifetime": 0.728}}, "density_of_states_at_the_chemical_potential_per_eV_and_atom_of_the_conductor": 0.858, "the_bulk's_density_of_states": 0.261, "work_function_eV": 3.78, "excess_energy_eV_per_atom": 0.938, "excess_energy_per_nominal_surface_J_m2": 1.73, "moments_in_the_atoms'_spheres_muB": {"least": 0.0, "most": 0.06, "sum": 0.1}}, "PBEsol+SOC": {"lengths_scaled_by": 0.9977, "ballistic_conductance_along": {"[100]": {"in_quanta_of_2e2_over_h": 4.63, "per_area_of_the_cross_section_per_fOhm_m2": 0.698, "the_bulk's_per_fOhm_m2": 0.441, "over_the_bulk's": 1.58, "quanta_with_the_chemical_potential_shifted_by_eV": {"-0.2": 5.78, "-0.1": 5.19, "+0.1": 3.69, "+0.2": 1.78}, "conductivity_over_the_bulk's_if_all_states_had_one_lifetime": 0.732}}, "density_of_states_at_the_chemical_potential_per_eV_and_atom_of_the_conductor": 0.82, "the_bulk's_density_of_states": 0.256}}, "agreement_on_the_conductance_per_area": {"[100]": {"range_across_methods_as_percent_of_their_mean": 28, "it_is": "above the bulk's in every method"}}, "inside_the_wire": {"about": "In r²SCAN. The shares of the conductance along [100] weigh each state by its projections on the atoms' spheres, which favour d orbitals.", "a_bond_joins_atoms_of_the_ideal_cut_within_A": 3.4, "percent_of_the_bulk's_bonds_lost": 36, "mean_change_in_a_bond's_length_percent": -2.2, "widest_distance_across_between_nuclei_A": 6.4, "percent_of_atoms_that_lost_a_bond": 100, "percent_of_the_conductance_on_those": 100}, "structure_in_r²SCAN": {"repeat_A": [[3.998, 0.0, 0.0]], "currents'_directions": {"[100]": [1.0, 0.0, 0.0]}, "atoms_A": [["Zr", 0.0, 3.437, 8.729], ["Al", 1.999, 5.479, 8.729], ["Al", 1.999, 3.422, 6.688], ["Al", 0.0, 5.539, 6.609], ["Al", 1.999, 1.417, 8.557], ["Al", 1.999, 3.623, 10.747], ["Al", 0.0, 1.388, 6.696], ["Al", 0.0, 5.487, 10.761], ["Zr", 0.0, 7.415, 8.716], ["Zr", 0.0, 3.417, 4.752], ["Al", 1.999, 7.383, 6.741], ["Al", 1.999, 5.392, 4.766]], "their_moments_muB": [0.17, 0.0, 0.0, 0.0, 0.01, 0.01, 0.01, 0.01, 0.19, 0.19, 0.02, 0.02]}, "notes_on_the_results": {"doubts": ["It has moments in r²SCAN, unlike the bulk in these runs. r²SCAN tends to overestimate a metal's moments, so they may be too large or spurious.", "The methods differ by over half on the largest moment, which is part of their spread.", "Its moments gain only 14 meV, on few k-points, and weren't checked on denser ones, which removed some such gains in other wires."]}, "run_times": ["r²SCAN relaxation of a bulk crystal, in VASP, 2 runs (8 atoms): 1,002 to 1,015 s each on 16 vCPUs (Intel Xeon).", "r²SCAN bands of a bulk crystal, in VASP (8 atoms): 2,958 s on 32 vCPUs (AMD EPYC).", "PBEsol relaxation of a bulk crystal, in VASP, 2 runs (8 atoms): 116 to 493 s each on 16 vCPUs (AMD EPYC).", "PBEsol bands of a bulk crystal, in VASP (8 atoms): 1,042 s on 32 vCPUs (Intel Xeon).", "RPBE relaxation of a bulk crystal, in VASP, 2 runs (8 atoms): 124 to 1,514 s each on 16 vCPUs (AMD EPYC, Intel Xeon).", "RPBE bands of a bulk crystal, in VASP (8 atoms): 1,830 s on 32 vCPUs (AMD EPYC).", "PBEsol bands with spin–orbit coupling of a bulk crystal, in VASP (8 atoms): 4,928 s on 32 vCPUs (Intel Xeon).", "PBEsol relaxation of a wire, in VASP, 2 runs (12 atoms): 52 to 55 s each on 32 vCPUs (AMD EPYC).", "r²SCAN relaxation of a wire, in VASP, 2 runs (12 atoms): 158 to 410 s each on 32 vCPUs (AMD EPYC).", "r²SCAN single point of a wire, in VASP, 5 runs (12 atoms): 117 to 268 s each on 32 vCPUs (AMD EPYC, Intel Xeon).", "r²SCAN bands of a wire, in VASP (12 atoms): 866 s on 32 vCPUs (AMD EPYC).", "r²SCAN single point of a bulk crystal, in VASP (8 atoms): 1,244 s on 16 vCPUs (AMD EPYC).", "PBEsol bands of a wire, in VASP (12 atoms): 397 s on 32 vCPUs (AMD EPYC).", "PBEsol single point of a wire, in VASP (12 atoms): 77 s on 32 vCPUs (AMD EPYC).", "PBEsol single point of a bulk crystal, in VASP (8 atoms): 661 s on 16 vCPUs (AMD EPYC).", "RPBE bands of a wire, in VASP (12 atoms): 391 s on 32 vCPUs (Intel Xeon).", "RPBE single point of a wire, in VASP (12 atoms): 71 s on 32 vCPUs (AMD EPYC).", "RPBE single point of a bulk crystal, in VASP (8 atoms): 470 s on 16 vCPUs (Intel Xeon).", "PBEsol bands with spin–orbit coupling of a wire, in VASP (12 atoms): 839 s on 32 vCPUs (AMD EPYC)."]}